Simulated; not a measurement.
{"formula": "C11H9AgClN3S", "space_group": "P-1", "property": "band gap", "method": {"name": "HSE06, without phonons or spin–orbit coupling, but for the values that name the coupling", "program": "dft", "known_error": ""}, "notes": ["HSE06's band edges were sought on its k-mesh, at points where the ground state's bands lie at or near their edges, and where its own levels pointed to a narrower gap. So a place that symmetry doesn't fix is usually taken from those bands, and is only rough.", "Coordinates of k are in the reciprocal axes of the conventional cell."], "structure": {"cell": {"a": 6.931, "b": 6.957, "c": 12.93, "alpha": 91.66, "beta": 104.81, "gamma": 107.17}, "sites": [["Ag", "2i", 0.2437, 0.1113, 0.1225], ["C", "2i", 0.0911, 0.5994, 0.7925], ["C", "2i", 0.1148, 0.609, 0.6921], ["C", "2i", 0.2088, 0.2061, 0.5564], ["C", "2i", 0.2775, 0.1948, 0.666], ["C", "2i", 0.3265, 0.6878, 0.9797], ["C", "2i", 0.3547, 0.2299, 0.4974], ["C", "2i", 0.3688, 0.7713, 0.344], ["C", "2i", 0.4177, 0.7244, 0.6198], ["C", "2i", 0.4337, 0.7559, 0.4541], ["C", "2i", 0.4391, 0.7323, 0.8121], ["C", "2i", 0.486, 0.2054, 0.7148], ["N", "2i", 0.2889, 0.6745, 0.8636], ["N", "2i", 0.3072, 0.7268, 0.523], ["N", "2i", 0.329, 0.6908, 0.7054], ["H", "2i", 0.0048, 0.5595, 0.6136], ["H", "2i", 0.0476, 0.456, 0.1802], ["H", "2i", 0.0471, 0.1977, 0.5189], ["H", "2i", 0.1691, 0.1772, 0.7151], ["H", "2i", 0.2083, 0.7664, 0.3063], ["H", "2i", 0.2297, 0.7703, 1.0031], ["H", "2i", 0.2849, 0.5351, 1.0039], ["H", "2i", 0.4665, 0.8075, 0.1997], ["H", "2i", 0.4924, 0.7672, 0.017], ["S", "2i", 0.3166, 0.2449, 0.3601], ["Cl", "2i", 0.0929, 0.1428, 0.902]], "relaxed_in": "r²SCAN+rVV10", "starting_structure": "a measured one from the Crystallography Open Database"}, "values": {"band_gap_eV": 3.87, "gap_type": "indirect, but nearly direct", "valence_top_at": "zone-boundary point k = (0, 0, 0.5)", "conduction_bottom_at": "near k = (0.08, 0.17, 0.17)", "least_direct_gap_eV": 3.9, "least_direct_gap_at": "near k = (0.15, −0.17, 0.22)", "band_gap_with_spin_orbit_eV": 3.86}, "ground_state": {"method": "r²SCAN+rVV10", "program": "dft", "energy_above_hull_meV_per_atom": 262, "band_gap_eV": 2.92, "magnetic_order": "none"}, "notes_on_the_results": {"notes": ["At their nearest, the two edges' k-points lie 0.23 Å⁻¹ apart.", "The gap with spin–orbit coupling is HSE06's, less the 0.01 eV that the coupling takes from the gap in r²SCAN on this structure."]}, "run_times": {"this_property": ["HSE06 single point with band energies (52 atoms, 24 k-points, bands at 6 k-points): 66 s on 32 vCPUs (Intel Xeon).", "r²SCAN single point, 2 runs (52 atoms): 18 s (24 k-points) and 56 s (80 k-points) on 16 vCPUs (Intel Xeon).", "r²SCAN single point with band energies, 3 runs (52 atoms, 24 k-points): from 8 s (bands at 15 k-points) to 42 s (bands at 74 k-points) on 16 vCPUs, summing to 69 s.", "r²SCAN+SOC single point with band energies (52 atoms, 24 k-points, with a search for the band edges over many further k-points): 60 s on 16 vCPUs (Intel Xeon).", "Together these used 89 vCPU-minutes.", "Of these, the runs added for a study of the band edges with spin–orbit coupling (methods run: r²SCAN, r²SCAN+SOC) used 54 vCPU-minutes.", "A calculation may also rest on runs that weren't added for it."]}}